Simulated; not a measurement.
{"formula": "SrBe(OH)4", "space_group": "I4_1/acd", "property": "Raman spectrum", "method": {"name": "harmonic modes at Γ, from force constants, Born charges and Raman tensors by perturbation theory in r²SCAN, with Placzek's formula for a powder's areas at 532 nm and 300 K, off resonance", "program": "The DFT code, with our own scripts for the modes, their symmetries and their areas", "known_error": "In our tests on 40 insulators, half of 110 measured Raman lines were met within 1.4%, and nine in ten within 7%; the line of largest area was the one that is measured strongest in 8 of 10 crystals (whose spectra we took from memory), and no efficiency was set against a measured one."}, "notes": ["Strongest means of largest area. Widths aren't calculated, and a narrow line may stand taller.", "A mode whose frequency is imaginary or zero has no Raman strength.", "Only a few kinds of bond are examined in naming a mode's motion, so it may also stretch others.", "A negative frequency is an imaginary one.", "Wavevectors q are in the reciprocal axes of the conventional cell.", "The remaining notes are on the crystal's structure and ground state.", "The gap in r²SCAN is typically 20 to 30% too narrow, by our tests."], "caution": "Some of these results are doubtful; see the notes after them.", "structure": {"origin_choice": 2, "cell": {"a": 9.492, "c": 17.11}, "sites": [["Sr", "8a", 0, 0.25, 0.375], ["Sr", "8b", 0, 0.25, 0.125], ["Be", "16e", 0.0353, 0, 0.25], ["O", "32g", 0.0636, 0.0031, 0.8285], ["O", "32g", 0.1053, 0.1227, 0.0053], ["H", "32g", 0.1005, 0.0294, 0.984], ["H", "32g", 0.1633, 0.0111, 0.8196]], "relaxed_in": "r²SCAN", "starting_structure": "a measured one from the Crystallography Open Database"}, "values": {"lines_allowed_by_symmetry": 74, "strongest_line_cm-1": 3803, "strongest_line_percent_of_area": 38, "strongest_line_efficiency_1e-9_per_cm_per_sr": 70, "total_efficiency_1e-9_per_cm_per_sr": 180, "lines": [{"frequency_cm-1": -14, "symmetry": "Eg", "area_percent_of_strongest": null, "kinetic_energy_and_motion": "Sr 59%, O 26%"}, {"frequency_cm-1": 61, "symmetry": "Eg", "area_percent_of_strongest": 8, "kinetic_energy_and_motion": "O 50%, Sr 39%"}, {"frequency_cm-1": 84, "symmetry": "B2g", "area_percent_of_strongest": 2, "kinetic_energy_and_motion": "Sr 66%, O 28%"}, {"frequency_cm-1": 93, "symmetry": "Eg", "area_percent_of_strongest": "<1", "kinetic_energy_and_motion": "O 57%, Sr 38%; shifts OH groups"}, {"frequency_cm-1": 98, "symmetry": "B1g", "area_percent_of_strongest": "<1", "kinetic_energy_and_motion": "O 61%, Sr 17%; shifts OH groups"}, {"frequency_cm-1": 107, "symmetry": "Eg", "area_percent_of_strongest": "<1", "kinetic_energy_and_motion": "Sr 56%, O 35%"}, {"frequency_cm-1": 116, "symmetry": "B1g", "area_percent_of_strongest": 2, "kinetic_energy_and_motion": "Sr 78%, O 18%"}, {"frequency_cm-1": 123, "symmetry": "Eg", "area_percent_of_strongest": "<1", "kinetic_energy_and_motion": "Sr 80%, O 16%"}, {"frequency_cm-1": 147, "symmetry": "A1g", "area_percent_of_strongest": 3, "kinetic_energy_and_motion": "O 77%, Be 16%; shifts OH groups"}, {"frequency_cm-1": 148, "symmetry": "B2g", "area_percent_of_strongest": 2, "kinetic_energy_and_motion": "O 80%, Sr 17%; shifts OH groups"}, {"frequency_cm-1": 154, "symmetry": "Eg", "area_percent_of_strongest": 1, "kinetic_energy_and_motion": "O 75%; shifts OH groups"}, {"frequency_cm-1": 168, "symmetry": "B1g", "area_percent_of_strongest": "<1", "kinetic_energy_and_motion": "Sr 89%"}, {"frequency_cm-1": 177, "symmetry": "B2g", "area_percent_of_strongest": "<1", "kinetic_energy_and_motion": "O 79%; shifts OH groups"}, {"frequency_cm-1": 182, "symmetry": "B1g", "area_percent_of_strongest": 10, "kinetic_energy_and_motion": "O 71%, H 27%; shifts OH groups"}, {"frequency_cm-1": 186, "symmetry": "Eg", "area_percent_of_strongest": "<1", "kinetic_energy_and_motion": "O 58%, Sr 33%; shifts OH groups"}, {"frequency_cm-1": 193, "symmetry": "A1g", "area_percent_of_strongest": 2, "kinetic_energy_and_motion": "O 96%; shifts OH groups"}, {"frequency_cm-1": 204, "symmetry": "Eg", "area_percent_of_strongest": 2, "kinetic_energy_and_motion": "O 63%, Sr 30%; shifts OH groups"}, {"frequency_cm-1": 218, "symmetry": "Eg", "area_percent_of_strongest": "<1", "kinetic_energy_and_motion": "O 78%; shifts OH groups"}, {"frequency_cm-1": 224, "symmetry": "B2g", "area_percent_of_strongest": "<1", "kinetic_energy_and_motion": "O 88%; shifts OH groups"}, {"frequency_cm-1": 236, "symmetry": "B1g", "area_percent_of_strongest": 1, "kinetic_energy_and_motion": "O 69%, H 21%; shifts OH groups"}, {"frequency_cm-1": 246, "symmetry": "Eg", "area_percent_of_strongest": "<1", "kinetic_energy_and_motion": "O 72%, Sr 20%; shifts OH groups"}, {"frequency_cm-1": 250, "symmetry": "B2g", "area_percent_of_strongest": "<1", "kinetic_energy_and_motion": "O 79%; shifts OH groups"}, {"frequency_cm-1": 281, "symmetry": "Eg", "area_percent_of_strongest": "<1", "kinetic_energy_and_motion": "H 52%, O 38%"}, {"frequency_cm-1": 304, "symmetry": "Eg", "area_percent_of_strongest": 3, "kinetic_energy_and_motion": "O 93%; shifts OH groups"}, {"frequency_cm-1": 308, "symmetry": "B1g", "area_percent_of_strongest": "<1", "kinetic_energy_and_motion": "O 84%; shifts OH groups"}, {"frequency_cm-1": 324, "symmetry": "A1g", "area_percent_of_strongest": 4, "kinetic_energy_and_motion": "O 69%, H 31%; shifts OH groups"}, {"frequency_cm-1": 326, "symmetry": "Eg", "area_percent_of_strongest": "<1", "kinetic_energy_and_motion": "O 76%, H 22%; shifts OH groups"}, {"frequency_cm-1": 360, "symmetry": "A1g", "area_percent_of_strongest": 7, "kinetic_energy_and_motion": "O 65%, H 33%; shifts OH groups"}, {"frequency_cm-1": 373, "symmetry": "A1g", "area_percent_of_strongest": 3, "kinetic_energy_and_motion": "O 58%, H 42%; shifts OH groups"}, {"frequency_cm-1": 376, "symmetry": "B1g", "area_percent_of_strongest": "<1", "kinetic_energy_and_motion": "O 58%, H 41%; shifts OH groups"}, {"frequency_cm-1": 387, "symmetry": "B2g", "area_percent_of_strongest": "<1", "kinetic_energy_and_motion": "H 59%, O 34%; turns OH groups"}, {"frequency_cm-1": 390, "symmetry": "Eg", "area_percent_of_strongest": "<1", "kinetic_energy_and_motion": "O 68%, H 29%; shifts OH groups"}, {"frequency_cm-1": 400, "symmetry": "B1g", "area_percent_of_strongest": "<1", "kinetic_energy_and_motion": "O 72%, H 24%; shifts OH groups"}, {"frequency_cm-1": 405, "symmetry": "Eg", "area_percent_of_strongest": "<1", "kinetic_energy_and_motion": "O 57%, H 36%; shifts OH groups"}, {"frequency_cm-1": 414, "symmetry": "A1g", "area_percent_of_strongest": "<1", "kinetic_energy_and_motion": "O 85%; shifts OH groups"}, {"frequency_cm-1": 417, "symmetry": "Eg", "area_percent_of_strongest": "<1", "kinetic_energy_and_motion": "O 74%, H 21%; shifts OH groups"}, {"frequency_cm-1": 426, "symmetry": "B2g", "area_percent_of_strongest": "<1", "kinetic_energy_and_motion": "O 77%, H 20%; shifts OH groups"}, {"frequency_cm-1": 438, "symmetry": "Eg", "area_percent_of_strongest": "<1", "kinetic_energy_and_motion": "O 56%, H 39%; shifts OH groups"}, {"frequency_cm-1": 442, "symmetry": "B2g", "area_percent_of_strongest": "<1", "kinetic_energy_and_motion": "O 77%, H 20%; shifts OH groups"}, {"frequency_cm-1": 540, "symmetry": "B1g", "area_percent_of_strongest": "<1", "kinetic_energy_and_motion": "O 81%, H 18%; shifts OH groups"}, {"frequency_cm-1": 546, "symmetry": "A1g", "area_percent_of_strongest": 8, "kinetic_energy_and_motion": "O 59%, H 40%; shifts OH groups"}, {"frequency_cm-1": 549, "symmetry": "Eg", "area_percent_of_strongest": "<1", "kinetic_energy_and_motion": "O 92%; shifts OH groups"}, {"frequency_cm-1": 562, "symmetry": "Eg", "area_percent_of_strongest": "<1", "kinetic_energy_and_motion": "H 85%; turns OH groups"}, {"frequency_cm-1": 564, "symmetry": "A1g", "area_percent_of_strongest": 7, "kinetic_energy_and_motion": "H 56%, O 42%; turns OH groups"}, {"frequency_cm-1": 576, "symmetry": "B1g", "area_percent_of_strongest": 1, "kinetic_energy_and_motion": "H 79%, O 18%; turns OH groups"}, {"frequency_cm-1": 610, "symmetry": "Eg", "area_percent_of_strongest": 3, "kinetic_energy_and_motion": "H 90%; turns OH groups"}, {"frequency_cm-1": 616, "symmetry": "B2g", "area_percent_of_strongest": 2, "kinetic_energy_and_motion": "H 85%; turns OH groups"}, {"frequency_cm-1": 663, "symmetry": "Eg", "area_percent_of_strongest": "<1", "kinetic_energy_and_motion": "H 75%, Be 18%; turns OH groups"}, {"frequency_cm-1": 701, "symmetry": "B1g", "area_percent_of_strongest": "<1", "kinetic_energy_and_motion": "Be 38%, O 32%, H 29%; stretches Be–O"}, {"frequency_cm-1": 715, "symmetry": "Eg", "area_percent_of_strongest": 1, "kinetic_energy_and_motion": "Be 61%, H 21%, O 18%; stretches Be–O"}, {"frequency_cm-1": 721, "symmetry": "B2g", "area_percent_of_strongest": "<1", "kinetic_energy_and_motion": "H 51%, Be 43%; stretches Be–O"}, {"frequency_cm-1": 724, "symmetry": "A1g", "area_percent_of_strongest": "<1", "kinetic_energy_and_motion": "Be 60%, O 24%, H 16%; stretches Be–O"}, {"frequency_cm-1": 782, "symmetry": "Eg", "area_percent_of_strongest": "<1", "kinetic_energy_and_motion": "Be 52%, H 40%; stretches Be–O"}, {"frequency_cm-1": 802, "symmetry": "B2g", "area_percent_of_strongest": 3, "kinetic_energy_and_motion": "Be 54%, H 35%; stretches Be–O"}, {"frequency_cm-1": 820, "symmetry": "Eg", "area_percent_of_strongest": "<1", "kinetic_energy_and_motion": "Be 54%, H 24%, O 21%; stretches Be–O"}, {"frequency_cm-1": 857, "symmetry": "B2g", "area_percent_of_strongest": 4, "kinetic_energy_and_motion": "H 63%, Be 25%; turns OH groups"}, {"frequency_cm-1": 870, "symmetry": "B1g", "area_percent_of_strongest": "<1", "kinetic_energy_and_motion": "H 54%, Be 38%; turns OH groups"}, {"frequency_cm-1": 876, "symmetry": "Eg", "area_percent_of_strongest": "<1", "kinetic_energy_and_motion": "H 82%; turns OH groups"}, {"frequency_cm-1": 926, "symmetry": "A1g", "area_percent_of_strongest": 3, "kinetic_energy_and_motion": "H 75%, Be 18%; turns OH groups"}, {"frequency_cm-1": 938, "symmetry": "B2g", "area_percent_of_strongest": 6, "kinetic_energy_and_motion": "H 57%, Be 29%; turns OH groups"}, {"frequency_cm-1": 939, "symmetry": "Eg", "area_percent_of_strongest": "<1", "kinetic_energy_and_motion": "H 70%, Be 20%; turns OH groups"}, {"frequency_cm-1": 944, "symmetry": "A1g", "area_percent_of_strongest": 2, "kinetic_energy_and_motion": "H 94%; turns OH groups"}, {"frequency_cm-1": 962, "symmetry": "B1g", "area_percent_of_strongest": 2, "kinetic_energy_and_motion": "H 94%; turns OH groups"}, {"frequency_cm-1": 994, "symmetry": "Eg", "area_percent_of_strongest": "<1", "kinetic_energy_and_motion": "H 74%, Be 21%; turns OH groups"}, {"frequency_cm-1": 3799, "symmetry": "Eg", "area_percent_of_strongest": 3, "kinetic_energy_and_motion": "H 94%; stretches O–H"}, {"frequency_cm-1": 3800, "symmetry": "B2g", "area_percent_of_strongest": "<1", "kinetic_energy_and_motion": "H 94%; stretches O–H"}, {"frequency_cm-1": 3803, "symmetry": "B1g", "area_percent_of_strongest": 15, "kinetic_energy_and_motion": "H 94%; stretches O–H"}, {"frequency_cm-1": 3803, "symmetry": "A1g", "area_percent_of_strongest": 100, "kinetic_energy_and_motion": "H 94%; stretches O–H"}, {"frequency_cm-1": 3804, "symmetry": "Eg", "area_percent_of_strongest": "<1", "kinetic_energy_and_motion": "H 94%; stretches O–H"}, {"frequency_cm-1": 3822, "symmetry": "Eg", "area_percent_of_strongest": 8, "kinetic_energy_and_motion": "H 94%; stretches O–H"}, {"frequency_cm-1": 3823, "symmetry": "B2g", "area_percent_of_strongest": "<1", "kinetic_energy_and_motion": "H 94%; stretches O–H"}, {"frequency_cm-1": 3825, "symmetry": "B1g", "area_percent_of_strongest": 4, "kinetic_energy_and_motion": "H 94%; stretches O–H"}, {"frequency_cm-1": 3825, "symmetry": "Eg", "area_percent_of_strongest": "<1", "kinetic_energy_and_motion": "H 94%; stretches O–H"}, {"frequency_cm-1": 3826, "symmetry": "A1g", "area_percent_of_strongest": 32, "kinetic_energy_and_motion": "H 94%; stretches O–H"}], "optical_modes_by_where_symmetry_allows_them": {"Raman": "13A1g + 15B1g + 15B2g + 31Eg", "infrared": "15A2u + 30Eu", "neither Raman nor infrared": "14A1u + 15A2g + 14B1u + 14B2u"}, "mean_electronic_permittivity": 2.48}, "ground_state": {"method": "r²SCAN", "program": "dft", "energy_above_hull_meV_per_atom": 0, "magnetic_order": "none"}, "notes_on_the_results": {"notes": ["In the vibration at 3803 cm⁻¹, with the largest move of an atom taken as 0.1 Å, the first-order changes of length include +0.03 to +0.11 Å for O–H (0.96 Å long).", "For the three strongest lines, the sites with at least 15% of the kinetic energy are: H2 (87%) in the A1g line at 3803 cm⁻¹; H1 (87%) in the A1g line at 3826 cm⁻¹; H2 (89%) in the B1g line at 3803 cm⁻¹. An element's sites are numbered in the structure's order.", "The lowest frequency is too near zero to tell whether the crystal would distort, since for such a vibration a real one under 50 cm⁻¹ can't be told from an imaginary one.", "Its harmonic spectrum, by frozen waves, leaves it unsettled whether any mode is imaginary. The lowest came out at 22i cm⁻¹ at q = (1/3, 0, 1/3)."]}, "run_times": {"this_property": ["r²SCAN DFPT Γ-point phonons, permittivity and Born charges with their ground state (80 atoms, 16 k-points, further k-points of its own for the field's response): 4.1 min on 16 vCPUs (Intel Xeon).", "r²SCAN DFPT Raman tensors and χ⁽²⁾ with their ground state (80 atoms, 2×2×2 k-mesh, 3×3×3 k-mesh for the density and further k-points of its own for the field's response): 3.4 min on 16 vCPUs (Intel Xeon).", "Together these used 2.0 vCPU-hours."]}}